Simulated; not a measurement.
{"material": "TiB₂ on Ga₂AsP(110)", "family": "semiconductors under one contact", "design": {"semiconductor": "Ga2AsP", "face": "(110)", "contact": "TiB2"}, "name": "TiB₂ on Ga₂AsP(110)", "semiconductor": "Ga2AsP", "semiconductor_face": "(110)", "contact": "TiB2", "contact_structure": "AlB₂ type", "contact_space_group": "P6/mmm", "spin": "none, so any magnetic order is left out", "terminating_element": null, "segregated_element": null, "method": "Periodic cells of alternating semiconductor and contact, each with two interfaces and its own orientation of the contact, which takes the strain. The learned potential PET-MAD chose each cell's endings and arrangement. Our DFT code then relaxed all but the semiconductor's middle in r²SCAN (PAW, 480 eV). A barrier joins r²SCAN's Fermi level to the bulk's HSE06 band edges through the electrostatic potential in that middle, with spin–orbit coupling in the valence edge. It and the interface energy are means of the cell's two interfaces. The interface energy is against the bulk semiconductor and the strained contact, whose strain energy is the learned potential's, at the chemical potentials given, which are in the middle of any range that is left free, and against the pure element for any added atoms. That with no reservoir has each cell at the potentials that favour it least, of those that the two crystals allow with the difference between the two mixed elements held as given. A relaxation has settled once its forces are under 0.12 eV/Å and the next step promises under 0.03 eV, or once they are under 0.35 eV/Å and two steps have gained under 0.03 eV.", "check_against_measurements": {"summary": "The calculated electron barriers were compared with 84 published values, for cleanly laid metals and a few silicides on 16 semiconductors, and their difference between two semiconductors under one contact was 0.42 eV off (root mean square), or 0.38 eV without two partly finished cases. Diamond, SiC, GaN and ZnO were then set aside, as their barriers had been 0.6 to 1.2 eV off in separate checks of changing the contact, and on the other eleven it was 0.30 eV off, against 0.58 eV for predicting none, with barriers that were 0.16 eV too low on average, and nearly 0.4 eV on ZnS, ZnTe and CdTe. The difference between two contacts on one III–V crystal was worse than predicting none, and so was that between two nitrides or other such compounds on Si or Ge. On Ge, counting a later comparison, six of the seven contacts that were calculated under 0.35 eV measure 0.49 to 0.60. The ordered alloys, InAs, GaSb, AlSb, AlP, BP, BAs, BeTe, CdSe, the polar faces of CdS, compound contacts on any of these but Si and Ge, hole barriers, interface energies and the effect of changing the face are unchecked.", "properties": {"electron barrier": {"bar": "missed, with an error in a change of 0.42 eV, against a bar of 0.40 and 1.50 for predicting no change, once two partly finished cases are counted", "least_change_taken_as_resolved": "0.45 eV"}}, "failed": {"a barrier's change between two contacts on one III–V crystal": "an error in a change of 0.22 eV, against a bar of 0.40 and 0.17 for predicting no change", "a barrier's change between two nitrides or other such compounds on Si or Ge": "an error in a change of 0.36 eV, against a bar of 0.40 and 0.26 for predicting no change"}}, "notes": ["arsenic's chemical potential is against its layers as r²SCAN relaxed them, which lie much further apart than in grey arsenic", "every interface is clean and at 0 K; the search lets the outer 3 to 4 Å of each crystal mix, which for a reactive metal can take up most or all of the contact, as that may be only 11 Å thick", "the search is short and can miss the lowest arrangement, and the barriers have no image lowering or band bending", "the k-mesh is shifted to leave out the zone's centre, so states at a band's very edge aren't sampled; a negative barrier means that the Fermi level lies in the band, and its size is rough", "VASP supplied the band edges' small steps from the k-mesh to the true extrema, and the spin–orbit shift", "the two mixed elements' chemical potentials differ as the energies of formation of GaAs and GaP do, or as nearly as the contact allows", "Ga₂AsP is an ordered crystal, which stands for the alloy with equal parts"], "caution": "Some of these results are doubtful; see the notes after them.", "electron_barrier_eV": 0.89, "hole_barrier_eV": 0.91, "hse06_band_gap_eV": 1.81, "interface_energy_J_per_m2": 1.98, "interface_energy_with_no_reservoir_J_per_m2": 3.63, "values_are": "means over the cells", "cells_without_a_result": 0, "barrier_standard_error_eV": 0.14, "barrier_standard_error_is": "from these cells' scatter", "chemical_potentials_against_the_elements_eV": {"Ga": -0.44, "As": -0.44, "P": -0.59, "Ti": -1.68, "B": -0.84}, "cells": [{"contact_face": "(10-10)", "contact_strains_percent": [0.1, -0.4], "area_angstrom2": 87.4, "formula": "As28B90Ga57P30Ti54", "electron_barrier_eV": 1.03, "hole_barrier_eV": 0.78, "interface_energy_J_per_m2": 2.18, "rough_electron_barriers_at_the_semiconductors_upper_and_lower_faces_from_the_field_in_its_middle_eV": [1.21, 0.85], "k_mesh": [4, 4, 1], "largest_force_eV_per_angstrom": 0.056, "relaxation_settled": true, "thickest_mixed_layer_angstrom": 0.0, "contact_atoms": 144, "contact_atoms_over_3.6_angstrom_from_the_semiconductors": 95, "structure_from_the_learned_potential": {"lattice_angstrom": [[7.861, 5.561, 0.0], [-7.861, 5.561, 0.0], [1.583, -2.712, 42.966]], "species": ["Ti", "Ti", "Ti", "Ti", "Ti", "Ti", "Ti", "Ti", "Ti", "B", "B", "B", "B", "B", "B", "B", "B", "B", "B", "B", "B", "B", "B", "B", "B", "B", "B", "Ti", "Ti", "Ti", "Ti", "Ti", "Ti", "Ti", "Ti", "Ti", "P", "As", "As", "Ga", "Ga", "As", "Ga", "As", "Ga", "P", "P", "P", "P", "Ga", "Ga", "Ga", "Ga", "Ga", "Ga", "As", "Ga", "Ga", "As", "As", "As", "Ga", "P", "Ga", "P", "Ga", "P", "Ga", "P", "As", "Ga", "As", "Ga", "As", "Ga", "As", "Ga", "Ga", "P", "Ga", "P", "Ga", "P", "Ga", "P", "As", "Ga", "As", "Ga", "As", "Ga", "As", "Ga", "Ga", "P", "Ga", "P", "Ga", "P", "Ga", "P", "As", "Ga", "As", "Ga", "As", "Ga", "As", "Ga", "Ga", "P", "Ga", "P", "Ga", "P", "Ga", "P", "As", "As", "As", "As", "Ga", "Ga", "Ga", "Ga", "Ga", "Ga", "Ga", "P", "Ga", "P", "P", "P", "As", "As", "Ga", "Ga", "As", "Ga", "Ga", "As", "Ga", "Ga", "Ga", "P", "Ga", "Ga", "P", "P", "P", "P", "Ti", "Ti", "Ti", "Ti", "Ti", "Ti", "Ti", "Ti", "Ti", "B", "B", "B", "B", "B", "B", "B", "B", "B", "B", "B", "B", "B", "B", "B", "B", "B", "B", "Ti", "Ti", "Ti", "Ti", "Ti", "Ti", "Ti", "Ti", "Ti", "B", "B", "B", "B", "B", "B", "B", "B", "B", "B", "B", "B", "B", "B", "B", "B", "B", "B", "Ti", "Ti", "Ti", "Ti", "Ti", "Ti", "Ti", "Ti", "Ti", "B", "B", "B", "B", "B", "B", "B", "B", "B", "B", "B", "B", "B", "B", "B", "B", "B", "B", "Ti", "Ti", "Ti", "Ti", "Ti", "Ti", "Ti", "Ti", "Ti", "B", "B", "B", "B", "B", "B", "B", "B", "B", "B", "B", "B", "B", "B", "B", "B", "B", "B"], "cartesian_positions_angstrom": [[-1.228, 3.822, -16.378], [1.384, 5.68, -16.376], [3.131, 3.208, -16.368], [4.008, 7.533, -16.355], [5.75, 5.061, -16.355], [-2.978, 6.3, -16.362], [0.521, 1.353, -16.345], [-5.594, 4.444, -16.344], [-0.365, 8.15, -16.339], [-0.81, 5.984, -15.494], [0.958, 3.512, -15.488], [3.554, 5.37, -15.484], [-3.398, 4.138, -15.482], [-1.665, 1.663, -15.469], [-2.55, 8.457, -15.478], [-5.154, 6.614, -15.467], [1.821, 7.842, -15.454], [0.079, 10.311, -15.438], [0.081, 4.748, -14.7], [4.427, 4.134, -14.676], [-4.265, 5.38, -14.663], [-2.521, 2.903, -14.643], [2.678, 6.599, -14.626], [1.832, 2.293, -14.624], [7.07, 5.992, -14.61], [-1.681, 7.217, -14.622], [0.947, 9.072, -14.561], [0.483, 6.84, -13.809], [-3.858, 7.57, -13.788], [4.845, 6.265, -13.782], [3.198, 8.788, -13.781], [-0.352, 2.624, -13.771], [-2.056, 5.014, -13.776], [2.236, 4.474, -13.775], [-6.428, 5.685, -13.733], [-1.315, 9.412, -13.732], [7.058, 6.056, -12.535], [0.948, 8.959, -12.358], [-4.151, 5.356, -12.226], [-1.739, 7.222, -12.099], [2.672, 6.786, -12.098], [0.094, 4.713, -12.086], [1.921, 2.411, -11.996], [4.259, 4.231, -11.995], [-2.557, 2.651, -11.939], [-5.943, 7.111, -9.782], [5.747, 7.117, -9.76], [-1.884, 6.892, -9.761], [2.065, 6.728, -9.773], [7.746, 5.878, -9.936], [-3.969, 5.745, -9.769], [0.044, 5.498, -9.724], [4.042, 5.441, -9.698], [1.983, 8.294, -7.948], [-1.877, 8.285, -7.844], [0.02, 9.78, -8.055], [-2.022, 2.766, -7.764], [1.95, 2.756, -7.763], [-3.964, 4.212, -7.893], [-0.022, 4.126, -7.774], [3.989, 4.069, -7.759], [-3.93, 5.615, -5.892], [1.964, 6.98, -5.933], [0.001, 0.001, -5.952], [-1.942, 6.944, -5.892], [0.016, 5.626, -5.868], [5.892, 6.926, -5.875], [3.921, 5.619, -5.877], [-5.906, 6.921, -5.872], [-3.93, 4.171, -3.931], [1.965, 8.293, -3.931], [0.0, 9.732, -3.931], [-1.965, 8.293, -3.931], [0.0, 4.171, -3.931], [-1.965, 2.732, -3.931], [3.93, 4.171, -3.931], [1.965, 2.732, -3.931], [-3.93, 5.61, -1.965], [1.965, 6.951, -1.965], [0.0, 0.049, -1.965], [-1.965, 6.951, -1.965], [0.0, 5.61, -1.965], [5.896, 6.951, -1.965], [3.93, 5.61, -1.965], [-5.896, 6.951, -1.965], [-3.93, 4.171, 0.0], [1.965, 8.293, 0.0], [0.0, 9.732, 0.0], [-1.965, 8.293, 0.0], [0.0, 4.171, 0.0], [-1.965, 2.732, 0.0], [3.93, 4.171, 0.0], [1.965, 2.732, 0.0], [-3.93, 5.61, 1.965], [1.965, 6.951, 1.965], [0.0, 0.049, 1.965], [-1.965, 6.951, 1.965], [0.0, 5.61, 1.965], [5.896, 6.951, 1.965], [3.93, 5.61, 1.965], [-5.896, 6.951, 1.965], [-3.93, 4.171, 3.931], [1.965, 8.293, 3.931], [0.0, 9.732, 3.931], [-1.965, 8.293, 3.931], [0.0, 4.171, 3.931], [-1.965, 2.732, 3.931], [3.93, 4.171, 3.931], [1.965, 2.732, 3.931], [-3.93, 5.607, 5.891], [1.962, 6.944, 5.899], [-0.004, 0.039, 5.897], [-1.969, 6.949, 5.901], [-0.008, 5.599, 5.907], [5.895, 6.944, 5.893], [3.928, 5.604, 5.907], [-5.902, 6.944, 5.882], [-0.004, 9.707, 7.85], [-3.92, 4.166, 7.85], [3.925, 4.168, 7.881], [-0.017, 4.172, 7.887], [1.961, 2.743, 7.83], [1.973, 8.289, 7.868], [-1.98, 8.289, 7.876], [-1.97, 2.709, 7.868], [-3.914, 5.622, 9.797], [-0.002, 11.128, 9.814], [-0.02, 5.664, 9.827], [-5.907, 6.928, 9.763], [3.894, 5.517, 9.923], [5.881, 6.893, 9.821], [1.972, 6.937, 9.833], [-1.978, 7.017, 9.896], [-3.91, 4.127, 11.727], [0.017, 4.202, 11.787], [1.982, 2.68, 11.738], [-1.926, 2.713, 11.736], [0.067, 9.786, 11.846], [1.974, 8.242, 11.821], [-2.074, 8.448, 11.879], [3.814, 4.277, 12.029], [-6.833, 6.124, 13.294], [-4.277, 5.764, 13.522], [-0.253, 5.568, 13.815], [-2.12, 7.019, 13.848], [-1.27, 1.742, 13.934], [1.804, 7.219, 14.117], [3.493, 5.16, 14.927], [-0.142, 9.976, 14.975], [0.792, 3.269, 14.983], [-3.498, 3.85, 14.991], [-0.588, 7.834, 16.046], [2.101, 9.8, 16.056], [-3.11, 6.096, 16.098], [0.308, 1.089, 16.094], [2.994, 2.975, 16.105], [1.233, 5.438, 16.126], [3.866, 7.298, 16.142], [5.601, 4.837, 16.15], [-1.388, 3.59, 16.168], [1.666, 7.613, 16.924], [-5.321, 6.373, 16.934], [6.025, 6.987, 16.978], [-2.702, 8.233, 16.973], [-0.965, 5.744, 16.973], [0.788, 3.273, 16.979], [-0.087, 10.061, 16.98], [3.404, 5.142, 16.992], [-3.571, 3.914, 16.989], [0.786, 8.822, 17.797], [-4.46, 5.15, 17.811], [1.667, 2.031, 17.815], [2.53, 6.386, 17.821], [-1.835, 6.988, 17.822], [6.897, 5.755, 17.835], [4.287, 3.895, 17.836], [-0.088, 4.525, 17.838], [-2.699, 2.658, 17.843], [2.964, 8.533, 18.695], [-6.633, 5.438, 18.694], [0.35, 6.682, 18.697], [2.1, 4.206, 18.705], [-4.017, 7.297, 18.703], [-0.522, 2.348, 18.708], [-1.397, 9.143, 18.708], [4.718, 6.061, 18.715], [-2.269, 4.831, 18.713], [0.788, 8.837, 19.586], [-1.832, 6.989, 19.603], [-4.455, 5.134, 19.591], [6.903, 5.749, 19.603], [4.279, 3.897, 19.604], [1.662, 2.042, 19.591], [-2.707, 2.662, 19.606], [2.531, 6.373, 19.598], [-0.084, 4.516, 19.602], [-0.084, 10.072, 20.464], [-2.707, 8.223, 20.47], [-5.326, 6.368, 20.463], [6.028, 6.986, 20.472], [3.406, 5.136, 20.469], [0.788, 3.278, 20.466], [-3.583, 3.899, 20.466], [1.658, 7.606, 20.465], [-0.958, 5.753, 20.469], [5.591, 4.824, 21.341], [2.969, 2.973, 21.338], [0.352, 1.115, 21.336], [3.842, 7.297, 21.34], [1.226, 5.442, 21.339], [-1.396, 3.588, 21.34], [2.096, 9.766, 21.335], [-0.522, 7.914, 21.339], [-3.143, 6.06, 21.338], [-0.085, 10.073, 22.219], [-2.707, 8.223, 22.221], [-5.327, 6.367, 22.214], [6.028, 6.985, 22.221], [3.406, 5.135, 22.222], [0.787, 3.278, 22.217], [-3.582, 3.896, 22.217], [1.66, 7.604, 22.22], [-0.959, 5.752, 22.219], [6.901, 5.748, 23.091], [4.279, 3.899, 23.093], [1.66, 2.042, 23.086], [-2.708, 2.66, 23.09], [2.532, 6.37, 23.098], [-0.086, 4.516, 23.088], [-4.454, 5.13, 23.088], [0.788, 8.837, 23.096], [-1.833, 6.987, 23.091], [4.716, 6.06, 23.974], [2.096, 4.208, 23.97], [-0.523, 2.351, 23.965], [2.971, 8.529, 23.976], [0.351, 6.678, 23.976], [-2.27, 4.823, 23.967], [-6.636, 5.438, 23.968], [-1.396, 9.148, 23.972], [-4.017, 7.296, 23.967], [6.902, 5.746, 24.843], [4.278, 3.9, 24.845], [1.66, 2.041, 24.836], [-2.707, 2.66, 24.844], [2.532, 6.369, 24.856], [-0.088, 4.515, 24.838], [-4.453, 5.128, 24.839], [0.79, 8.835, 24.853], [-1.834, 6.986, 24.842], [6.029, 6.984, 25.704], [3.404, 5.135, 25.725], [0.782, 3.281, 25.697], [-3.582, 3.895, 25.711], [1.662, 7.601, 25.738], [-0.958, 5.748, 25.706], [-5.326, 6.362, 25.698], [-0.083, 10.071, 25.715], [-2.71, 8.224, 25.703]]}, "structure_relaxed_in_r2scan": {"lattice_angstrom": [[7.861, 5.561, 0.0], [-7.861, 5.561, 0.0], [1.574, -2.706, 42.882]], "species": ["Ti", "Ti", "Ti", "Ti", "Ti", "Ti", "Ti", "Ti", "Ti", "B", "B", "B", "B", "B", "B", "B", "B", "B", "B", "B", "B", "B", "B", "B", "B", "B", "B", "Ti", "Ti", "Ti", "Ti", "Ti", "Ti", "Ti", "Ti", "Ti", "P", "As", "As", "Ga", "Ga", "As", "Ga", "As", "Ga", "P", "P", "P", "P", "Ga", "Ga", "Ga", "Ga", "Ga", "Ga", "As", "Ga", "Ga", "As", "As", "As", "Ga", "P", "Ga", "P", "Ga", "P", "Ga", "P", "As", "Ga", "As", "Ga", "As", "Ga", "As", "Ga", "Ga", "P", "Ga", "P", "Ga", "P", "Ga", "P", "As", "Ga", "As", "Ga", "As", "Ga", "As", "Ga", "Ga", "P", "Ga", "P", "Ga", "P", "Ga", "P", "As", "Ga", "As", "Ga", "As", "Ga", "As", "Ga", "Ga", "P", "Ga", "P", "Ga", "P", "Ga", "P", "As", "As", "As", "As", "Ga", "Ga", "Ga", "Ga", "Ga", "Ga", "Ga", "P", "Ga", "P", "P", "P", "As", "As", "Ga", "Ga", "As", "Ga", "Ga", "As", "Ga", "Ga", "Ga", "P", "Ga", "Ga", "P", "P", "P", "P", "Ti", "Ti", "Ti", "Ti", "Ti", "Ti", "Ti", "Ti", "Ti", "B", "B", "B", "B", "B", "B", "B", "B", "B", "B", "B", "B", "B", "B", "B", "B", "B", "B", "Ti", "Ti", "Ti", "Ti", "Ti", "Ti", "Ti", "Ti", "Ti", "B", "B", "B", "B", "B", "B", "B", "B", "B", "B", "B", "B", "B", "B", "B", "B", "B", "B", "Ti", "Ti", "Ti", "Ti", "Ti", "Ti", "Ti", "Ti", "Ti", "B", "B", "B", "B", "B", "B", "B", "B", "B", "B", "B", "B", "B", "B", "B", "B", "B", "B", "Ti", "Ti", "Ti", "Ti", "Ti", "Ti", "Ti", "Ti", "Ti", "B", "B", "B", "B", "B", "B", "B", "B", "B", "B", "B", "B", "B", "B", "B", "B", "B", "B"], "cartesian_positions_angstrom": [[-1.208, 3.811, -16.332], [1.398, 5.673, -16.328], [3.155, 3.204, -16.324], [4.029, 7.527, -16.316], [5.767, 5.054, -16.324], [-2.963, 6.293, -16.319], [0.537, 1.347, -16.307], [-5.571, 4.44, -16.311], [-0.349, 8.142, -16.299], [-0.792, 5.973, -15.446], [0.975, 3.504, -15.441], [3.58, 5.368, -15.442], [-3.378, 4.128, -15.445], [-1.653, 1.655, -15.441], [-2.529, 8.453, -15.435], [-5.137, 6.61, -15.432], [1.841, 7.836, -15.42], [0.098, 10.305, -15.412], [0.092, 4.732, -14.632], [4.448, 4.128, -14.629], [-4.246, 5.373, -14.62], [-2.506, 2.891, -14.573], [2.708, 6.599, -14.565], [1.853, 2.285, -14.554], [7.078, 5.99, -14.575], [-1.667, 7.208, -14.555], [0.974, 9.066, -14.535], [0.504, 6.844, -13.779], [-3.839, 7.552, -13.746], [4.896, 6.238, -13.743], [3.2, 8.805, -13.755], [-0.342, 2.593, -13.741], [-2.061, 5.013, -13.726], [2.261, 4.477, -13.738], [-6.414, 5.667, -13.731], [-1.282, 9.428, -13.711], [7.148, 6.021, -12.473], [0.937, 8.943, -12.29], [-4.189, 5.35, -12.226], [-1.668, 7.266, -12.102], [2.678, 6.805, -12.099], [0.082, 4.736, -12.139], [1.854, 2.339, -12.051], [4.302, 4.219, -12.027], [-2.596, 2.673, -11.94], [-5.98, 7.111, -9.802], [5.714, 7.151, -9.76], [-1.896, 6.867, -9.778], [2.076, 6.704, -9.782], [7.698, 5.866, -9.989], [-4.01, 5.751, -9.785], [0.049, 5.483, -9.75], [4.066, 5.414, -9.704], [1.964, 8.293, -7.967], [-1.879, 8.268, -7.853], [-0.003, 9.792, -8.062], [-2.047, 2.788, -7.768], [1.937, 2.756, -7.786], [-3.991, 4.228, -7.885], [-0.033, 4.131, -7.776], [3.984, 4.058, -7.752], [-3.948, 5.626, -5.89], [1.956, 6.984, -5.938], [-0.005, 0.005, -5.959], [-1.95, 6.942, -5.889], [0.009, 5.628, -5.869], [5.886, 6.936, -5.88], [3.916, 5.623, -5.881], [-5.917, 6.934, -5.876], [-3.93, 4.171, -3.931], [1.965, 8.293, -3.931], [0.0, 9.732, -3.931], [-1.965, 8.293, -3.931], [0.0, 4.171, -3.931], [-1.965, 2.732, -3.931], [3.93, 4.171, -3.931], [1.965, 2.732, -3.931], [-3.93, 5.61, -1.965], [1.965, 6.951, -1.965], [0.0, 0.049, -1.965], [-1.965, 6.951, -1.965], [0.0, 5.61, -1.965], [5.896, 6.951, -1.965], [3.93, 5.61, -1.965], [-5.896, 6.951, -1.965], [-3.93, 4.171, 0.0], [1.965, 8.293, 0.0], [0.0, 9.732, 0.0], [-1.965, 8.293, 0.0], [0.0, 4.171, 0.0], [-1.965, 2.732, 0.0], [3.93, 4.171, 0.0], [1.965, 2.732, 0.0], [-3.93, 5.61, 1.965], [1.965, 6.951, 1.965], [0.0, 0.049, 1.965], [-1.965, 6.951, 1.965], [0.0, 5.61, 1.965], [5.896, 6.951, 1.965], [3.93, 5.61, 1.965], [-5.896, 6.951, 1.965], [-3.93, 4.171, 3.931], [1.965, 8.293, 3.931], [0.0, 9.732, 3.931], [-1.965, 8.293, 3.931], [0.0, 4.171, 3.931], [-1.965, 2.732, 3.931], [3.93, 4.171, 3.931], [1.965, 2.732, 3.931], [-3.939, 5.612, 5.9], [1.954, 6.955, 5.909], [-0.01, 0.048, 5.904], [-1.98, 6.96, 5.91], [-0.016, 5.608, 5.912], [5.887, 6.954, 5.904], [3.919, 5.61, 5.915], [-5.908, 6.955, 5.888], [-0.018, 9.725, 7.866], [-3.938, 4.177, 7.869], [3.905, 4.193, 7.901], [-0.032, 4.184, 7.894], [1.949, 2.753, 7.844], [1.952, 8.294, 7.892], [-1.997, 8.31, 7.888], [-1.987, 2.72, 7.891], [-3.93, 5.647, 9.816], [-0.018, 11.156, 9.834], [-0.058, 5.671, 9.847], [-5.921, 6.953, 9.783], [3.868, 5.556, 9.948], [5.858, 6.91, 9.852], [1.934, 6.959, 9.874], [-1.998, 7.046, 9.911], [-3.93, 4.115, 11.739], [-0.04, 4.187, 11.791], [1.937, 2.717, 11.763], [-1.962, 2.644, 11.844], [0.017, 9.874, 11.918], [1.9, 8.304, 11.846], [-2.08, 8.475, 11.9], [3.792, 4.307, 12.066], [-6.776, 6.298, 13.344], [-4.253, 5.747, 13.544], [-0.198, 5.619, 13.778], [-2.083, 7.008, 13.842], [-1.572, 1.422, 14.079], [1.786, 7.302, 14.182], [3.509, 5.124, 14.912], [-0.114, 9.986, 14.942], [0.762, 3.228, 14.979], [-3.459, 3.828, 14.98], [-0.621, 7.859, 16.023], [2.115, 9.793, 16.05], [-3.08, 6.074, 16.09], [0.359, 1.071, 16.091], [2.986, 2.984, 16.094], [1.265, 5.407, 16.116], [3.871, 7.288, 16.117], [5.604, 4.817, 16.104], [-1.361, 3.595, 16.169], [1.671, 7.596, 16.889], [-5.302, 6.367, 16.905], [6.048, 6.981, 16.937], [-2.696, 8.229, 16.952], [-0.954, 5.73, 16.949], [0.815, 3.273, 16.961], [-0.085, 10.049, 16.946], [3.416, 5.133, 16.955], [-3.556, 3.902, 16.961], [0.797, 8.813, 17.772], [-4.444, 5.141, 17.791], [1.688, 2.023, 17.802], [2.54, 6.375, 17.797], [-1.822, 6.983, 17.804], [6.91, 5.743, 17.803], [4.294, 3.89, 17.813], [-0.068, 4.518, 17.825], [-2.685, 2.648, 17.816], [2.98, 8.526, 18.67], [-6.623, 5.428, 18.67], [0.36, 6.676, 18.675], [2.112, 4.199, 18.69], [-4.0, 7.291, 18.687], [-0.509, 2.344, 18.691], [-1.387, 9.136, 18.68], [4.731, 6.058, 18.686], [-2.255, 4.825, 18.693], [0.796, 8.83, 19.549], [-1.818, 6.983, 19.57], [-4.444, 5.128, 19.559], [6.915, 5.744, 19.563], [4.291, 3.897, 19.571], [1.673, 2.037, 19.564], [-2.697, 2.656, 19.57], [2.544, 6.368, 19.562], [-0.069, 4.51, 19.573], [-0.074, 10.067, 20.432], [-2.694, 8.22, 20.439], [-5.315, 6.362, 20.434], [6.039, 6.98, 20.439], [3.419, 5.132, 20.441], [0.801, 3.272, 20.442], [-3.572, 3.893, 20.436], [1.67, 7.601, 20.434], [-0.945, 5.749, 20.442], [5.601, 4.82, 21.314], [2.982, 2.968, 21.314], [0.362, 1.11, 21.308], [3.853, 7.294, 21.309], [1.237, 5.438, 21.312], [-1.387, 3.584, 21.314], [2.108, 9.762, 21.308], [-0.511, 7.91, 21.311], [-3.131, 6.055, 21.31], [-0.075, 10.07, 22.184], [-2.696, 8.22, 22.188], [-5.316, 6.362, 22.184], [6.038, 6.982, 22.186], [3.418, 5.131, 22.19], [0.8, 3.275, 22.188], [-3.573, 3.892, 22.186], [1.671, 7.601, 22.186], [-0.948, 5.747, 22.188], [6.913, 5.746, 23.057], [4.291, 3.895, 23.061], [1.671, 2.038, 23.057], [-2.698, 2.657, 23.06], [2.544, 6.367, 23.065], [-0.075, 4.512, 23.06], [-4.444, 5.128, 23.058], [0.799, 8.836, 23.062], [-1.821, 6.984, 23.06], [4.725, 6.058, 23.938], [2.108, 4.205, 23.935], [-0.512, 2.349, 23.933], [2.981, 8.527, 23.939], [0.362, 6.673, 23.941], [-2.26, 4.821, 23.929], [-6.627, 5.435, 23.931], [-1.385, 9.146, 23.933], [-4.006, 7.292, 23.936], [6.912, 5.745, 24.806], [4.289, 3.898, 24.811], [1.67, 2.038, 24.806], [-2.695, 2.659, 24.81], [2.543, 6.368, 24.82], [-0.078, 4.511, 24.808], [-4.442, 5.129, 24.807], [0.799, 8.834, 24.814], [-1.824, 6.984, 24.808], [6.042, 6.983, 25.676], [3.416, 5.134, 25.692], [0.792, 3.276, 25.673], [-3.57, 3.896, 25.68], [1.673, 7.6, 25.696], [-0.948, 5.745, 25.678], [-5.315, 6.361, 25.674], [-0.075, 10.071, 25.679], [-2.698, 8.223, 25.676]]}}, {"contact_face": "(0001)", "contact_strains_percent": [3.4, -3.0], "area_angstrom2": 87.4, "formula": "As31B88Ga52P25Ti55", "electron_barrier_eV": 0.76, "hole_barrier_eV": 1.05, "interface_energy_J_per_m2": 1.79, "k_mesh": [4, 2, 1], "largest_force_eV_per_angstrom": 0.07, "relaxation_settled": true, "thickest_mixed_layer_angstrom": 0.0, "contact_atoms": 143, "contact_atoms_over_3.6_angstrom_from_the_semiconductors": 114, "structure_from_the_learned_potential": {"lattice_angstrom": [[7.861, 0.0, 0.0], [0.0, 11.122, 0.0], [2.166, -2.077, 41.009]], "species": ["Ti", "Ti", "Ti", "Ti", "Ti", "Ti", "Ti", "Ti", "Ti", "Ti", "Ti", "B", "B", "B", "B", "B", "B", "B", "B", "B", "B", "B", "B", "B", "B", "B", "B", "B", "B", "B", "B", "B", "B", "Ti", "Ti", "Ti", "Ti", "Ti", "Ti", "Ti", "Ti", "Ti", "Ti", "Ti", "As", "As", "As", "As", "As", "Ga", "Ga", "As", "Ga", "Ga", "P", "P", "Ga", "P", "P", "Ga", "Ga", "Ga", "Ga", "Ga", "As", "Ga", "As", "Ga", "As", "As", "Ga", "P", "Ga", "P", "Ga", "P", "Ga", "P", "As", "Ga", "As", "Ga", "As", "Ga", "As", "Ga", "Ga", "P", "Ga", "P", "Ga", "P", "Ga", "P", "As", "Ga", "As", "Ga", "As", "Ga", "As", "Ga", "Ga", "P", "Ga", "P", "Ga", "P", "Ga", "P", "As", "Ga", "As", "Ga", "As", "Ga", "As", "Ga", "Ga", "P", "Ga", "P", "Ga", "P", "Ga", "P", "As", "As", "Ga", "As", "Ga", "As", "Ga", "Ga", "Ga", "Ga", "Ga", "P", "P", "Ga", "P", "P", "Ga", "Ga", "As", "Ga", "Ga", "As", "As", "As", "As", "P", "Ti", "Ti", "Ti", "Ti", "Ti", "Ti", "Ti", "Ti", "Ti", "Ti", "Ti", "B", "B", "B", "B", "B", "B", "B", "B", "B", "B", "B", "B", "B", "B", "B", "B", "B", "B", "B", "B", "B", "B", "Ti", "Ti", "Ti", "Ti", "Ti", "Ti", "Ti", "Ti", "Ti", "Ti", "Ti", "B", "B", "B", "B", "B", "B", "B", "B", "B", "B", "B", "B", "B", "B", "B", "B", "B", "B", "B", "B", "B", "B", "Ti", "Ti", "Ti", "Ti", "Ti", "Ti", "Ti", "Ti", "Ti", "Ti", "Ti", "B", "B", "B", "B", "B", "B", "B", "B", "B", "B", "B", "B", "B", "B", "B", "B", "B", "B", "B", "B", "B", "B"], "cartesian_positions_angstrom": [[2.665, 1.661, -17.302], [5.532, 2.684, -17.3], [7.674, 0.651, -17.29], [0.515, 3.697, -17.286], [3.379, 4.714, -17.284], [4.817, 10.76, -17.279], [1.959, 9.752, -17.268], [6.238, 5.724, -17.264], [1.238, 6.729, -17.262], [6.958, 8.745, -17.26], [4.099, 7.741, -17.258], [3.86, 3.015, -15.746], [0.99, 1.994, -15.716], [4.339, 1.332, -15.712], [2.171, 3.348, -15.706], [6.017, 0.993, -15.7], [7.185, 2.342, -15.682], [1.474, 0.31, -15.679], [6.719, 4.04, -15.674], [3.155, 11.096, -15.671], [1.704, 5.035, -15.66], [0.301, 10.096, -15.66], [5.046, 4.381, -15.659], [6.485, 10.437, -15.652], [2.906, 6.39, -15.648], [4.574, 6.058, -15.648], [0.034, 5.375, -15.646], [2.443, 8.079, -15.637], [0.773, 8.415, -15.632], [3.621, 9.429, -15.634], [5.757, 7.404, -15.629], [5.293, 9.096, -15.631], [7.437, 7.058, -15.623], [2.672, 1.69, -14.239], [5.508, 2.676, -14.19], [3.353, 4.604, -14.166], [6.983, 8.765, -14.129], [0.485, 3.618, -14.106], [1.269, 6.708, -14.09], [4.833, 10.859, -14.097], [7.696, 0.655, -14.078], [4.099, 7.779, -14.015], [1.959, 9.788, -14.009], [6.229, 5.744, -14.002], [3.724, 2.732, -12.23], [3.948, 5.942, -12.247], [0.574, 5.217, -12.15], [6.238, 4.067, -12.067], [7.862, 10.012, -12.05], [1.345, 1.663, -12.029], [6.18, 1.433, -12.002], [3.893, 9.799, -11.99], [5.865, 8.017, -11.896], [1.973, 8.117, -11.883], [1.825, 1.182, -9.792], [6.011, 7.11, -9.724], [3.834, 11.017, -9.802], [2.027, 7.218, -9.681], [5.868, 1.117, -9.735], [3.989, 5.893, -9.785], [0.143, 5.827, -9.785], [7.804, 10.912, -9.67], [5.898, 2.739, -7.967], [1.944, 2.716, -7.95], [3.919, 4.164, -8.046], [5.9, 8.306, -7.712], [7.87, 4.177, -7.993], [1.996, 8.337, -7.649], [3.938, 9.72, -7.772], [7.866, 9.655, -7.671], [7.861, 0.116, -5.847], [5.879, 6.877, -5.861], [7.854, 5.553, -5.927], [5.899, 1.452, -5.929], [3.947, 0.096, -5.868], [1.974, 6.868, -5.843], [3.929, 5.52, -5.949], [1.977, 1.434, -5.925], [7.861, 9.732, -3.931], [5.896, 8.293, -3.931], [7.861, 4.171, -3.931], [5.896, 2.732, -3.931], [3.93, 9.732, -3.931], [1.965, 8.293, -3.931], [3.93, 4.171, -3.931], [1.965, 2.732, -3.931], [7.861, 0.049, -1.965], [5.896, 6.951, -1.965], [7.861, 5.61, -1.965], [5.896, 1.39, -1.965], [3.93, 0.049, -1.965], [1.965, 6.951, -1.965], [3.93, 5.61, -1.965], [1.965, 1.39, -1.965], [7.861, 9.732, 0.0], [5.896, 8.293, 0.0], [7.861, 4.171, 0.0], [5.896, 2.732, 0.0], [3.93, 9.732, 0.0], [1.965, 8.293, 0.0], [3.93, 4.171, 0.0], [1.965, 2.732, 0.0], [7.861, 0.049, 1.965], [5.896, 6.951, 1.965], [7.861, 5.61, 1.965], [5.896, 1.39, 1.965], [3.93, 0.049, 1.965], [1.965, 6.951, 1.965], [3.93, 5.61, 1.965], [1.965, 1.39, 1.965], [7.861, 9.732, 3.931], [5.896, 8.293, 3.931], [7.861, 4.171, 3.931], [5.896, 2.732, 3.931], [3.93, 9.732, 3.931], [1.965, 8.293, 3.931], [3.93, 4.171, 3.931], [1.965, 2.732, 3.931], [7.854, 0.108, 5.854], [5.876, 6.88, 5.862], [7.847, 5.551, 5.927], [5.893, 1.446, 5.926], [3.943, 0.089, 5.871], [1.966, 6.866, 5.84], [3.926, 5.524, 5.948], [1.972, 1.426, 5.918], [7.86, 9.662, 7.693], [3.926, 9.71, 7.775], [1.981, 8.331, 7.65], [-0.002, 4.168, 7.986], [5.894, 8.304, 7.72], [3.909, 4.16, 8.041], [1.936, 2.714, 7.93], [5.885, 2.735, 7.959], [7.805, 10.922, 9.697], [0.134, 5.809, 9.783], [3.969, 5.877, 9.789], [5.851, 1.104, 9.724], [2.011, 7.203, 9.678], [3.822, 11.005, 9.805], [5.998, 7.086, 9.722], [1.829, 1.202, 9.793], [1.953, 8.088, 11.881], [5.864, 7.993, 11.89], [3.882, 9.768, 11.986], [6.078, 1.396, 11.991], [1.44, 1.772, 12.013], [7.851, 10.004, 12.056], [6.23, 4.02, 12.062], [0.577, 5.143, 12.128], [3.914, 5.903, 12.246], [3.757, 2.651, 12.351], [6.244, 5.689, 13.994], [1.974, 9.736, 14.008], [4.118, 7.73, 14.01], [7.714, 0.622, 14.066], [1.296, 6.646, 14.075], [4.854, 10.798, 14.096], [0.498, 3.566, 14.105], [7.003, 8.707, 14.12], [3.377, 4.529, 14.149], [5.52, 2.621, 14.187], [2.691, 1.633, 14.245], [7.459, 7.002, 15.612], [5.778, 7.348, 15.622], [5.314, 9.04, 15.623], [0.793, 8.359, 15.62], [3.641, 9.373, 15.627], [2.463, 8.023, 15.626], [0.055, 5.32, 15.637], [2.926, 6.334, 15.64], [4.593, 6.002, 15.639], [6.506, 10.384, 15.642], [1.726, 4.979, 15.648], [0.32, 10.044, 15.647], [5.064, 4.327, 15.657], [3.174, 11.039, 15.666], [6.738, 3.988, 15.669], [1.49, 0.256, 15.669], [7.203, 2.29, 15.678], [6.037, 0.939, 15.693], [2.19, 3.293, 15.702], [4.359, 1.276, 15.71], [1.007, 1.942, 15.712], [3.878, 2.959, 15.748], [4.12, 7.685, 17.252], [6.98, 8.689, 17.253], [1.259, 6.673, 17.256], [6.259, 5.67, 17.261], [1.979, 9.696, 17.261], [4.838, 10.705, 17.273], [3.399, 4.66, 17.281], [0.534, 3.645, 17.284], [7.693, 0.597, 17.285], [5.552, 2.631, 17.297], [2.683, 1.608, 17.3], [6.029, 0.939, 18.894], [3.171, 11.048, 18.889], [0.314, 10.037, 18.884], [6.741, 3.979, 18.894], [3.882, 2.965, 18.9], [1.024, 1.953, 18.898], [7.458, 7.009, 18.88], [4.599, 6.0, 18.886], [1.738, 4.989, 18.891], [5.316, 9.027, 18.88], [2.456, 8.017, 18.88], [4.354, 1.277, 18.897], [1.495, 0.264, 18.891], [6.499, 10.375, 18.885], [5.065, 4.316, 18.894], [2.206, 3.304, 18.898], [7.211, 2.29, 18.897], [5.782, 7.346, 18.88], [2.922, 6.337, 18.886], [0.063, 5.327, 18.889], [3.64, 9.364, 18.882], [0.781, 8.354, 18.88], [5.547, 2.63, 20.506], [2.688, 1.616, 20.504], [7.693, 0.602, 20.5], [6.262, 5.663, 20.504], [3.402, 4.653, 20.507], [0.544, 3.642, 20.507], [6.979, 8.689, 20.496], [4.12, 7.68, 20.499], [1.26, 6.671, 20.502], [4.834, 10.711, 20.497], [1.977, 9.7, 20.496], [6.028, 0.942, 22.104], [3.169, 11.051, 22.104], [0.313, 10.038, 22.105], [6.743, 3.979, 22.118], [3.882, 2.966, 22.115], [1.025, 1.955, 22.111], [7.46, 7.007, 22.118], [4.6, 5.997, 22.12], [1.741, 4.988, 22.122], [5.316, 9.026, 22.109], [2.458, 8.015, 22.113], [4.351, 1.28, 22.108], [1.495, 0.266, 22.107], [6.499, 10.376, 22.104], [5.067, 4.316, 22.119], [2.207, 3.305, 22.117], [7.211, 2.293, 22.113], [5.784, 7.344, 22.117], [2.925, 6.334, 22.12], [0.065, 5.326, 22.122], [3.64, 9.364, 22.108], [0.782, 8.354, 22.113]]}, "structure_relaxed_in_r2scan": {"lattice_angstrom": [[7.861, 0.0, 0.0], [0.0, 11.122, 0.0], [2.159, -2.077, 41.024]], "species": ["Ti", "Ti", "Ti", "Ti", "Ti", "Ti", "Ti", "Ti", "Ti", "Ti", "Ti", "B", "B", "B", "B", "B", "B", "B", "B", "B", "B", "B", "B", "B", "B", "B", "B", "B", "B", "B", "B", "B", "B", "Ti", "Ti", "Ti", "Ti", "Ti", "Ti", "Ti", "Ti", "Ti", "Ti", "Ti", "As", "As", "As", "As", "As", "Ga", "Ga", "As", "Ga", "Ga", "P", "P", "Ga", "P", "P", "Ga", "Ga", "Ga", "Ga", "Ga", "As", "Ga", "As", "Ga", "As", "As", "Ga", "P", "Ga", "P", "Ga", "P", "Ga", "P", "As", "Ga", "As", "Ga", "As", "Ga", "As", "Ga", "Ga", "P", "Ga", "P", "Ga", "P", "Ga", "P", "As", "Ga", "As", "Ga", "As", "Ga", "As", "Ga", "Ga", "P", "Ga", "P", "Ga", "P", "Ga", "P", "As", "Ga", "As", "Ga", "As", "Ga", "As", "Ga", "Ga", "P", "Ga", "P", "Ga", "P", "Ga", "P", "As", "As", "Ga", "As", "Ga", "As", "Ga", "Ga", "Ga", "Ga", "Ga", "P", "P", "Ga", "P", "P", "Ga", "Ga", "As", "Ga", "Ga", "As", "As", "As", "As", "P", "Ti", "Ti", "Ti", "Ti", "Ti", "Ti", "Ti", "Ti", "Ti", "Ti", "Ti", "B", "B", "B", "B", "B", "B", "B", "B", "B", "B", "B", "B", "B", "B", "B", "B", "B", "B", "B", "B", "B", "B", "Ti", "Ti", "Ti", "Ti", "Ti", "Ti", "Ti", "Ti", "Ti", "Ti", "Ti", "B", "B", "B", "B", "B", "B", "B", "B", "B", "B", "B", "B", "B", "B", "B", "B", "B", "B", "B", "B", "B", "B", "Ti", "Ti", "Ti", "Ti", "Ti", "Ti", "Ti", "Ti", "Ti", "Ti", "Ti", "B", "B", "B", "B", "B", "B", "B", "B", "B", "B", "B", "B", "B", "B", "B", "B", "B", "B", "B", "B", "B", "B"], "cartesian_positions_angstrom": [[2.671, 1.657, -17.31], [5.542, 2.676, -17.308], [7.682, 0.647, -17.291], [0.523, 3.694, -17.297], [3.389, 4.706, -17.297], [4.823, 10.764, -17.284], [1.966, 9.753, -17.276], [6.247, 5.721, -17.278], [1.247, 6.728, -17.269], [6.97, 8.748, -17.27], [4.108, 7.741, -17.266], [3.868, 3.009, -15.739], [1.007, 1.996, -15.703], [4.347, 1.326, -15.711], [2.18, 3.345, -15.703], [6.029, 0.998, -15.693], [7.197, 2.336, -15.681], [1.48, 0.306, -15.673], [6.728, 4.033, -15.685], [3.162, 11.097, -15.67], [1.717, 5.033, -15.674], [0.307, 10.094, -15.663], [5.055, 4.373, -15.695], [6.492, 10.431, -15.655], [2.914, 6.39, -15.659], [4.584, 6.059, -15.663], [0.043, 5.37, -15.665], [2.452, 8.082, -15.64], [0.777, 8.412, -15.638], [3.627, 9.425, -15.638], [5.764, 7.402, -15.633], [5.304, 9.09, -15.638], [7.444, 7.062, -15.632], [2.684, 1.694, -14.224], [5.504, 2.682, -14.194], [3.38, 4.625, -14.178], [6.99, 8.764, -14.118], [0.5, 3.642, -14.104], [1.266, 6.695, -14.116], [4.829, 10.825, -14.116], [7.708, 0.66, -14.082], [4.111, 7.764, -14.029], [1.968, 9.782, -14.028], [6.238, 5.707, -14.041], [3.652, 2.781, -12.215], [3.961, 5.966, -12.235], [0.582, 5.235, -12.151], [6.205, 4.035, -12.066], [7.876, 10.06, -12.062], [1.27, 1.705, -12.033], [6.2, 1.415, -12.023], [3.885, 9.849, -11.996], [5.86, 8.032, -11.884], [1.964, 8.089, -11.91], [1.799, 1.206, -9.783], [6.007, 7.104, -9.708], [3.807, 11.038, -9.819], [2.019, 7.215, -9.678], [5.849, 1.116, -9.74], [3.985, 5.897, -9.788], [0.134, 5.809, -9.8], [7.793, 10.912, -9.674], [5.888, 2.73, -7.983], [1.931, 2.713, -7.947], [3.912, 4.162, -8.038], [5.888, 8.313, -7.715], [7.858, 4.178, -7.981], [1.989, 8.338, -7.657], [3.928, 9.735, -7.773], [7.859, 9.66, -7.662], [7.859, 0.125, -5.854], [5.873, 6.884, -5.857], [7.849, 5.559, -5.934], [5.898, 1.459, -5.926], [3.948, 0.102, -5.874], [1.97, 6.874, -5.84], [3.924, 5.526, -5.956], [1.978, 1.436, -5.913], [7.861, 9.732, -3.931], [5.896, 8.293, -3.931], [7.861, 4.171, -3.931], [5.896, 2.732, -3.931], [3.93, 9.732, -3.931], [1.965, 8.293, -3.931], [3.93, 4.171, -3.931], [1.965, 2.732, -3.931], [7.861, 0.049, -1.965], [5.896, 6.951, -1.965], [7.861, 5.61, -1.965], [5.896, 1.39, -1.965], [3.93, 0.049, -1.965], [1.965, 6.951, -1.965], [3.93, 5.61, -1.965], [1.965, 1.39, -1.965], [7.861, 9.732, 0.0], [5.896, 8.293, 0.0], [7.861, 4.171, 0.0], [5.896, 2.732, 0.0], [3.93, 9.732, 0.0], [1.965, 8.293, 0.0], [3.93, 4.171, 0.0], [1.965, 2.732, 0.0], [7.861, 0.049, 1.965], [5.896, 6.951, 1.965], [7.861, 5.61, 1.965], [5.896, 1.39, 1.965], [3.93, 0.049, 1.965], [1.965, 6.951, 1.965], [3.93, 5.61, 1.965], [1.965, 1.39, 1.965], [7.861, 9.732, 3.931], [5.896, 8.293, 3.931], [7.861, 4.171, 3.931], [5.896, 2.732, 3.931], [3.93, 9.732, 3.931], [1.965, 8.293, 3.931], [3.93, 4.171, 3.931], [1.965, 2.732, 3.931], [7.855, 0.12, 5.857], [5.872, 6.893, 5.86], [7.842, 5.562, 5.929], [5.893, 1.453, 5.923], [3.944, 0.097, 5.875], [1.964, 6.874, 5.838], [3.923, 5.532, 5.952], [1.974, 1.43, 5.906], [7.857, 9.672, 7.68], [3.917, 9.728, 7.774], [1.976, 8.334, 7.656], [-0.01, 4.17, 7.965], [5.887, 8.316, 7.726], [3.907, 4.162, 8.028], [1.93, 2.714, 7.928], [5.879, 2.726, 7.976], [7.803, 10.93, 9.696], [0.126, 5.788, 9.788], [3.969, 5.887, 9.785], [5.839, 1.106, 9.727], [2.002, 7.202, 9.673], [3.791, 11.036, 9.816], [5.997, 7.086, 9.708], [1.804, 1.24, 9.782], [1.936, 8.071, 11.902], [5.859, 8.02, 11.88], [3.87, 9.827, 11.982], [6.112, 1.379, 12.015], [1.356, 1.867, 12.01], [7.882, 10.055, 12.062], [6.178, 4.008, 12.059], [0.577, 5.154, 12.125], [3.924, 5.931, 12.227], [3.709, 2.699, 12.34], [6.257, 5.655, 14.03], [1.984, 9.726, 14.028], [4.13, 7.714, 14.023], [7.727, 0.62, 14.07], [1.285, 6.631, 14.092], [4.843, 10.765, 14.107], [0.512, 3.589, 14.104], [7.01, 8.704, 14.109], [3.399, 4.548, 14.154], [5.514, 2.629, 14.191], [2.704, 1.635, 14.22], [7.463, 7.006, 15.621], [5.782, 7.346, 15.623], [5.323, 9.034, 15.628], [0.794, 8.354, 15.625], [3.644, 9.369, 15.63], [2.469, 8.024, 15.627], [0.061, 5.316, 15.656], [2.931, 6.332, 15.644], [4.6, 6.003, 15.65], [6.511, 10.376, 15.642], [1.736, 4.976, 15.659], [0.323, 10.039, 15.65], [5.07, 4.318, 15.686], [3.178, 11.041, 15.666], [6.743, 3.98, 15.676], [1.495, 0.252, 15.66], [7.212, 2.283, 15.673], [6.047, 0.943, 15.682], [2.197, 3.289, 15.696], [4.364, 1.27, 15.705], [1.023, 1.943, 15.696], [3.883, 2.952, 15.739], [4.124, 7.684, 17.254], [6.988, 8.692, 17.259], [1.265, 6.67, 17.257], [6.264, 5.666, 17.268], [1.982, 9.698, 17.263], [4.84, 10.708, 17.273], [3.404, 4.653, 17.287], [0.54, 3.641, 17.289], [7.697, 0.591, 17.28], [5.557, 2.622, 17.301], [2.685, 1.601, 17.3], [6.033, 0.937, 18.897], [3.175, 11.045, 18.894], [0.316, 10.035, 18.885], [6.746, 3.977, 18.898], [3.887, 2.964, 18.901], [1.029, 1.951, 18.9], [7.462, 7.008, 18.883], [4.603, 5.999, 18.889], [1.742, 4.988, 18.893], [5.319, 9.025, 18.885], [2.46, 8.016, 18.884], [4.356, 1.274, 18.898], [1.497, 0.259, 18.894], [6.5, 10.371, 18.887], [5.069, 4.313, 18.898], [2.209, 3.301, 18.899], [7.214, 2.286, 18.897], [5.785, 7.343, 18.882], [2.924, 6.333, 18.887], [0.066, 5.323, 18.891], [3.641, 9.36, 18.881], [0.782, 8.351, 18.884], [5.55, 2.625, 20.508], [2.69, 1.612, 20.504], [7.694, 0.599, 20.504], [6.266, 5.663, 20.509], [3.406, 4.652, 20.511], [0.548, 3.641, 20.511], [6.981, 8.688, 20.502], [4.122, 7.678, 20.503], [1.264, 6.669, 20.506], [4.836, 10.709, 20.504], [1.978, 9.697, 20.504], [6.031, 0.94, 22.114], [3.174, 11.049, 22.114], [0.316, 10.036, 22.114], [6.746, 3.978, 22.125], [3.886, 2.966, 22.12], [1.029, 1.954, 22.117], [7.462, 7.005, 22.127], [4.603, 5.995, 22.128], [1.744, 4.988, 22.13], [5.319, 9.023, 22.118], [2.459, 8.014, 22.124], [4.354, 1.278, 22.116], [1.497, 0.262, 22.116], [6.499, 10.373, 22.113], [5.068, 4.313, 22.125], [2.209, 3.302, 22.124], [7.212, 2.291, 22.116], [5.784, 7.34, 22.128], [2.925, 6.331, 22.127], [0.067, 5.322, 22.131], [3.641, 9.359, 22.116], [0.783, 8.349, 22.123]]}}], "notes_on_the_results": {"notes": ["in cell 2 the two interfaces together are rich in the semiconductor's anions, as the search could choose among a face's endings and add atoms; a real contact with fewer to draw on could have another barrier", "the search could add or remove atoms at the chemical potentials given, as if from a reservoir, and the interface energy includes what that gained; had the two crystals been their only source, with pure elements left over or the alloy's proportions shifted, the same cells would give 3.63 J/m², or less if those elements reacted in turn"]}, "run_times": ["structure search with the learned potential PET-MAD, 6 runs (182 to 259 atoms): 976 to 1,352 s each on 16 vCPUs (AMD EPYC).", "r²SCAN relaxation in our DFT code (259 atoms): 237 s on 60 vCPUs (Intel Xeon).", "r²SCAN single point in our DFT code (259 atoms): 949 s on 60 vCPUs (Intel Xeon).", "r²SCAN relaxation in our DFT code (251 atoms): 334 s on 16 vCPUs (Intel Xeon).", "r²SCAN single point in our DFT code (251 atoms): 126 s on 60 vCPUs (AMD EPYC)."]}